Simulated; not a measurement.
{"formula": "BiSb3Te6", "space_group": "Cm", "property": "point defect", "of": {"defect": "interstitial Bi"}, "method": {"name": "r²SCAN+rVV10 supercell at one k-point, searched from several starting structures in PBEsol, corrected for its size, and set against HSE06's band edges", "program": "VASP 6.6.1, with our DFT code for the band edges and the permittivity, and pydefect 0.10.1 for the correction", "known_error": "This sort of defect wasn't checked systematically, but donors' levels deeper than 0.1 eV were 0.4 eV from measured ones on average, and anion vacancies' 0.6 eV; formation energies were 0.5 eV off for Schottky and Frenkel pairs, nearly all in halides, and a like calculation of neutral oxygen vacancies was 0.8 eV off."}, "notes": ["The remaining notes are on the crystal's structure and ground state.", "The ground state's two gaps alone don't show whether spin–orbit coupling has inverted the bands.", "Without spin–orbit coupling, the gap in r²SCAN+rVV10 of a compound of Pb, Bi or Po can be far wider than the real one, as it is in PbTe and Bi₂Te₃.", "With spin–orbit coupling a gap in r²SCAN+rVV10 is usually too narrow, unless the bands are inverted, so it needn't be nearer the real one than the gap without."], "caution": "Some of these results are doubtful; see the notes after them.", "structure": {"cell": {"a": 20.88, "b": 4.313, "c": 7.473, "beta": 96.87}, "sites": [["Bi", "2a", 0, 0, 0], ["Sb", "2a", 0.1931, 0, 0.3981], ["Sb", "2a", 0.4961, 0, 0.5022], ["Sb", "2a", 0.6881, 0, 0.8981], ["Te", "2a", 0.095, 0, 0.6962], ["Te", "2a", 0.2715, 0, 0.0896], ["Te", "2a", 0.4147, 0, 0.7988], ["Te", "2a", 0.5965, 0, 0.2028], ["Te", "2a", 0.7718, 0, 0.5937], ["Te", "2a", 0.9153, 0, 0.3132]], "relaxed_in": "r²SCAN+rVV10", "starting_structure": "a calculated one from the Alexandria database"}, "values": {"host_band_gap_eV": 0.52, "stable_charges": [3, 1, -1], "further_charges_may_be_stable": true, "transition_levels": [{"charges": "+3/+1", "above_valence_band_eV": 0.44, "below_conduction_band_eV": 0.08}, {"charges": "+1/-1", "above_valence_band_eV": 0.45, "below_conduction_band_eV": 0.07}], "formation_energy_with_fermi_level_at_valence_band_top_eV": {"+3": 1.15, "+1": 2.03, "-1": 2.93}, "formation_energy_with_fermi_level_in_mid_gap_eV": 1.93, "growth_for_these_energies": {"favours_the_defect": "most", "chemical_potentials_from_elements_at_0_K_eV": {"Bi": -0.34}, "in_equilibrium_with": ["elemental Sb", "solid Bi₂Te₃ from the Materials Project"]}, "opposite_growth": {"chemical_potentials_from_elements_at_0_K_eV": {"Bi": -0.71}, "in_equilibrium_with": ["elemental Te", "solid Sb₂Te₃ from the Materials Project"], "adds_to_formation_energy_eV": 0.37}}, "ground_state": {"method": "r²SCAN+rVV10", "program": "our DFT code", "energy_above_hull_meV_per_atom": 0, "magnetic_order": "none"}, "notes_on_the_results": {"notes": ["Charges from +3 to −1 were calculated, in a supercell of 50 atoms whose images lie 11.4 Å apart. There, at one mean-value k-point, away from Γ, VASP relaxed 20 defect structures with PBEsol, and then, with r²SCAN+rVV10, the best at each charge that the defect held. A relaxation stops, often at its first step in the second functional, once it is predicted to gain under 4 meV more in the first or 8 meV in the second, and that gain is counted. One that runs out of steps may have up to 50 meV left. The size correction (after Kumagai and Oba) uses a static permittivity of 24 to 196 by axis, from our DFT code's perturbation theory with r²SCAN. That functional gives this crystal a direct gap of only 0.38 eV, so the permittivity is a rough one, from a coarse k-mesh that avoids the points of high symmetry.", "Aligned by the mean electrostatic potential, HSE06's valence-band top lies 0.12 eV below r²SCAN+rVV10's, and its conduction-band bottom 0.04 eV above r²SCAN+rVV10's, whose gap is 0.35 eV with the supercell's settings. These values leave out spin–orbit coupling, which narrows the ground state's gap by 0.29 eV. Unless it is said below, a deep level stays put while those edges move, so its depth changes by that edge's shift.", "The level (+3/+1) takes more than one electron at once, but there the charge +2 lies 0.07 eV higher by a hydrogen-like estimate, so near that a negative U isn't shown. The level (+1/−1) takes more than one electron at once, but there the charge 0 lies 0.07 eV higher by a hydrogen-like estimate, so near that a negative U isn't shown.", "At a charge of +3, it has 6 Te at 3.04 to 3.07 Å, 1 Sb at 3.53 Å and 1 Bi at 3.54 Å. At a charge of +1, it has 6 Te at 2.92 to 3.50 Å and 1 Sb at 2.96 Å, and one Te atom has moved 0.8 Å away from it. At a charge of −1, it has 1 Sb at 2.91 Å and 6 Te at 2.98 to 3.44 Å, and 2 Te atoms have moved 0.7 to 0.9 Å away from it.", "From its element at 0 K, whatever else that would form, it costs 0.34 eV less.", "The search stops at a charge of +3, though the defect has more electrons to lose. So a level may be missing, and the formation energy too high where the Fermi level is low.", "The level (+1/−1) lies so near the conduction-band bottom that the charge −1 may not be stable. Only its likeliest places were calculated, so a lower one may have been missed. Only the nearest neighbours are listed, so longer bonds may be left out."]}, "run_times": {"this_property": ["Our DFT code, r²SCAN single point, 2 runs (10 atoms): 8 s (36 k-points) and 26 s (135 k-points) on 4 vCPUs (AMD EPYC).", "Our DFT code, r²SCAN single point with band energies (10 atoms, 80 k-points, bands at 130 k-points): 25 s on 16 vCPUs (AMD EPYC).", "Our DFT code, r²SCAN single point with band energies, 3 runs (10 atoms): from 19 s (64 k-points, bands at 4 k-points) to 23 s (80 k-points, bands at 5 k-points) on 4 vCPUs (AMD EPYC), summing to 63 s.", "Our DFT code, HSE06 single point with band energies (10 atoms, 64 k-points, bands at 6 k-points): 6.8 min on 16 vCPUs (AMD EPYC).", "Our DFT code, r²SCAN DFPT permittivity and Born charges with their ground state (10 atoms, 25 k-points): 2.1 min on 16 vCPUs (AMD EPYC).", "Our DFT code, r²SCAN DFPT Γ-point phonons with their ground state (10 atoms, 25 k-points): 9.8 min on 16 vCPUs (AMD EPYC).", "pydefect, finite-size charge corrections, 22 runs: 2 to 4 s each on 4 vCPUs, summing to 59 s.", "Its runs, timed or not, include those on the perfect crystal, and any on an element, but not those behind its hull of competing phases."]}}